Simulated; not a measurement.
{"formula": "SrHfO3", "space_group": "Cmcm", "property": "surface energy and band edges", "of": {"face": "(0 0 1)", "terminations": ["Sr2O2, with O at 1.69 Å beneath it as cut", "O, with Hf2O2 at 0.36 Å beneath it as cut"]}, "method": {"name": "r²SCAN on a slab, with HSE06 for the band edges that are marked so", "program": "dft", "known_error": "In our tests on ten faces, ionisation energies were on average 0.4 eV off in HSE06 and 0.8 in r²SCAN, and up to 1.1 and 1.7 too low (MgO), and seven faces' affinities 0.3 and 0.4 eV off on average, and up to 0.9 and 1.2; the surface energy is untested."}, "notes": ["The band edges are the crystal's own, and leave out the face's states in the gap, which either side may hold.", "The cut breaks 20.9 Sr–O (2.52 to 3.10 Å) and 6.0 Hf–O (2.08 Å) bonds per nm², for the two new faces together.", "The slab's two sides differ, so its energy and stress are their means, and any pair of numbers is in the order of the terminations.", "The slab is bare and stoichiometric. A learned potential (PET-OMat) chose its cut and starting positions, from which r²SCAN relaxed it, with its middle held. A reconstruction may have been missed.", "The values leave out spin–orbit coupling.", "The remaining notes are on the crystal's structure and ground state.", "The gap in r²SCAN is typically 20 to 30% too narrow, by our tests."], "structure": {"cell": {"a": 8.13, "b": 8.225, "c": 8.183}, "sites": [["Sr", "4c", 0, 0.0065, 0.25], ["Sr", "4c", 0, 0.51, 0.25], ["Hf", "8d", 0.25, 0.25, 0], ["O", "8e", 0.2143, 0, 0], ["O", "8f", 0, 0.2832, 0.0434], ["O", "8g", 0.2053, 0.746, 0.25]], "relaxed_in": "r²SCAN", "starting_structure": "a calculated one from the Materials Project", "slab": {"atoms": 60, "thickness_A": 24.5, "surface_cell": {"a": 5.78, "b": 5.78, "gamma": 90.7}}}, "values": {"mean_surface_energy_J_per_m2": 1.29, "ionisation_energy_eV": [4.34, 5.97], "electron_affinity_eV": [-0.25, 1.39], "ionisation_energy_hse06_eV": [5.02, 6.55], "electron_affinity_hse06_eV": [-0.59, 0.94], "filled_surface_states_above_valence_top_eV": 0.76, "mean_tensile_surface_stress_averaged_over_directions_N_per_m": 1.2, "outer_atoms_move_out_from_slab_middle_A": [{"Sr": -0.16, "O": 0.0}, {"O": 0.01}]}, "ground_state": {"method": "r²SCAN", "program": "dft", "energy_above_hull_meV_per_atom": 0, "magnetic_order": "none"}, "notes_on_the_results": {"notes": ["The slab's lowest empty level lies 0.9 eV below the crystal's conduction band. It isn't counted as a state of the face, since it is bound by under 0.7 eV, if at all, and so probably spreads into the vacuum."]}, "run_times": {"this_property": ["The learned potential PET-OMat, first guess at the structure, which DFT may not use (20 atoms): 8 s on 4 vCPUs (Intel Xeon).", "The learned potential PET-OMat, screening and relaxations of candidate slabs, 3 runs (at most 128 atoms): from 94 s (1 face) to 7.0 min (12 faces) on 16 vCPUs (Intel Xeon), summing to 10 min.", "r²SCAN single point, 9 runs (cell with vacuum): from 20 s (40 atoms, 16 k-points) to 47 s (100 atoms, 9 k-points) on 16 vCPUs (AMD EPYC), summing to 4.9 min.", "r²SCAN single point, 6 runs: from 11 s (20 atoms, 48 k-points) to 47 s (60 atoms, 4 k-points, cell with vacuum) on 4 vCPUs (AMD EPYC), summing to 2.8 min.", "r²SCAN relaxation in a fixed cell, 6 runs (cell with vacuum): from 21 s (40 atoms, 6 k-points, 6 steps) to 48 s (100 atoms, 4 k-points, 5 steps) on 16 vCPUs (AMD EPYC), summing to 3.2 min.", "r²SCAN single point with band energies, 3 runs (cell with vacuum): from 69 s (60 atoms, 16 k-points, bands at 24 k-points) to 1.9 min (100 atoms, 9 k-points, bands at 16 k-points) on 16 vCPUs (AMD EPYC), summing to 4.5 min.", "r²SCAN single point with band energies (20 atoms, 32 k-points, bands at 1 k-point): 9 s on 4 vCPUs (AMD EPYC).", "HSE06 single point with band energies (20 atoms, 32 k-points, bands at 1 k-point): 22 s on 16 vCPUs (AMD EPYC).", "HSE06 single point, 3 runs (cell with vacuum): from 68 s (40 atoms, 9 k-points) to 83 s (60 atoms, 4 k-points) on 16 vCPUs (AMD EPYC), summing to 3.9 min.", "Together these used 7.5 vCPU-hours.", "These runs were for 3 cuts of its faces together."]}}